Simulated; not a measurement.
{"material": "Al₀.₃₇₅Ga₀.₆₂₅N/Al₀.₁₂₅Ga₀.₈₇₅N on GaN(0001)", "family": "junctions of wurtzite nitrides and oxides", "design": {"substrate": "GaN", "face": "0001", "first": "Al0.375Ga0.625N", "second": "Al0.125Ga0.875N"}, "junction": "Al₀.₃₇₅Ga₀.₆₂₅N/Al₀.₁₂₅Ga₀.₈₇₅N on GaN(0001)", "substrate": "GaN", "face": "0001", "method": "VASP. Each layer is strained to the substrate's lattice and relaxed in r²SCAN+rVV10. Its band edges are HSE06's, plus the shift that spin–orbit coupling gives the valence edge in r²SCAN. A superlattice of the two, relaxed in r²SCAN, lines them up. An alloy's conduction edge is the centre of its lowest unfolded valley.", "check_against_measurements": {"summary": "Against ten measured wurtzite junctions, all with GaN or ZnO as one side, changes in the barrier for holes were worse than predicting none. That comes from ScAlN on GaN, which missed a second-hand value (Jin et al., 2020, as quoted by Lonergan et al., 2026) by 0.79 eV. Our DFT code gives the same barrier within 0.01, and the cause is unchecked. Scandium was left out of these rules after that was seen. The other nine missed by 0.07 on average, where their measured barriers average only 0.11 and none is over 0.25, so they miss the bar too. Of four barriers for electrons, two came out at about half the measured value, and one at over twice it. Larger barriers are unchecked, and the gaps weren't scored.", "properties": {"barrier for electrons": {"bar": "missed, with only four measured junctions against the six needed, which were 0.18 eV off on barriers that average 0.33", "least_change_taken_as_resolved": "0.35 eV"}, "barrier for holes": {"bar": "missed, with an error in a change of 0.25 eV, or 0.09 without one junction with scandium, where predicting no change has 0.17 and the bar is half of that", "least_change_taken_as_resolved": "0.35 eV"}}, "failed": {"barrier for holes, counting one junction with scandium, which was then left out of the family": "an error in a change of 0.25 eV, against a bar of 0.09 and 0.17 for predicting no change"}}, "limits": "The atoms are at rest and the interfaces abrupt. Each layer is taken as coherent and uniform, whether or not it could be grown so. This method's gaps are mostly too small, by up to about 0.3 eV in cubic III–V compounds, 0.5 in cubic II–VI ones and 0.9 in ZnO, so it can close a narrow gap that is really open. On this polar face the layers' polarisation gives them fields. The barriers are the steps at the interfaces, without those. An alloy's small cell can split its top valence bands without any strain, which lifts its valence edge. The small cell also mixes the valleys, so the conduction edge can lie 0.3 eV above the cell's lowest level, and is then uncertain by about 0.1. The line-up is the mean over two cuts of the alloy's cell, of which the first is shown.", "definition": "A barrier is the step in energy that a carrier meets in passing from the first layer into the second, as the mean of the superlattice's two interfaces. For electrons it is the second layer's conduction edge less the first's, and for holes the first layer's valence edge less the second's.", "barriers_eV": {"HSE06": {"electrons": -0.306, "holes": -0.108}, "HSE06 with spin–orbit coupling": {"electrons": -0.306, "holes": -0.109}}, "alignment_as_calculated": "of type I, with both carriers in the second layer, though its smaller barrier is near enough to zero for the method's error to change the type", "fields_along_0001_in_the_superlattices_layers_MV_per_cm": [1.4, -1.1], "first_layer": {"material": "Al0.375Ga0.625N", "cell": "one special quasirandom structure of 32 atoms", "unstrained_a_by_Vegards_law_A": 3.152, "mean_strain_in_plane_percent": 0.95, "strain_along_growth_axis_percent": -0.32, "mean_tensile_stress_in_plane_GPa": 4.6, "mean_bond_lengths_A": {"Al–N": 1.905, "Ga–N": 1.954}, "band_gap_eV": {"HSE06": 3.881, "HSE06 with spin–orbit coupling": 3.881}, "HSE06_valleys_above_conduction_edge_eV": {"Γ": [0.0], "U": [1.75, 1.75, 1.75], "K": [2.44], "M": [2.48, 2.48, 2.48]}, "r2SCAN_splitting_of_top_two_valence_bands_by_strain_and_the_cells_low_symmetry_eV": 0.099, "structure_before_relaxing": {"cell_A": [[6.364, 0.0, 0.0], [-3.182, 5.511, 0.0], [0.0, 0.0, 10.146]], "symbols": ["Al", "N", "Ga", "N", "Ga", "N", "Al", "N", "Ga", "N", "Al", "N", "Ga", "N", "Ga", "N", "Ga", "N", "Ga", "N", "Ga", "N", "Al", "N", "Ga", "N", "Ga", "N", "Al", "N", "Al", "N"], "positions_A": [[0.0, 1.837, 1.268], [0.0, 1.837, 3.171], [1.591, 0.919, 3.805], [1.591, 0.919, 0.634], [0.0, 1.837, 6.341], [0.0, 1.837, 8.244], [1.591, 0.919, 8.878], [1.591, 0.919, 5.707], [-1.591, 4.593, 1.268], [-1.591, 4.593, 3.171], [0.0, 3.674, 3.805], [0.0, 3.674, 0.634], [-1.591, 4.593, 6.341], [-1.591, 4.593, 8.244], [0.0, 3.674, 8.878], [0.0, 3.674, 5.707], [3.182, 1.837, 1.268], [3.182, 1.837, 3.171], [4.773, 0.919, 3.805], [4.773, 0.919, 0.634], [3.182, 1.837, 6.341], [3.182, 1.837, 8.244], [4.773, 0.919, 8.878], [4.773, 0.919, 5.707], [1.591, 4.593, 1.268], [1.591, 4.593, 3.171], [3.182, 3.674, 3.805], [3.182, 3.674, 0.634], [1.591, 4.593, 6.341], [1.591, 4.593, 8.244], [3.182, 3.674, 8.878], [3.182, 3.674, 5.707]]}, "structure_after_relaxing": {"cell_A": [[6.364, 0.0, 0.0], [-3.182, 5.511, 0.0], [0.0, 0.0, 10.171]], "symbols": ["Al", "N", "Ga", "N", "Ga", "N", "Al", "N", "Ga", "N", "Al", "N", "Ga", "N", "Ga", "N", "Ga", "N", "Ga", "N", "Ga", "N", "Al", "N", "Ga", "N", "Ga", "N", "Al", "N", "Al", "N"], "positions_A": [[-0.002, 1.834, 1.246], [-0.004, 1.877, 3.152], [1.586, 0.923, 3.79], [1.552, 0.937, 0.621], [-0.001, 1.841, 6.356], [0.001, 1.798, 8.308], [1.588, 0.919, 8.894], [1.592, 0.921, 5.737], [-1.595, 4.593, 1.25], [-1.559, 4.571, 3.209], [0.002, 3.669, 3.798], [0.002, 3.635, 0.662], [-1.585, 4.591, 6.354], [-1.621, 4.614, 8.312], [0.005, 3.674, 8.888], [0.036, 3.692, 5.708], [3.184, 1.838, 1.224], [3.185, 1.839, 3.176], [4.777, 0.92, 3.801], [4.812, 0.934, 0.611], [3.184, 1.835, 6.376], [3.182, 1.834, 8.344], [4.777, 0.913, 8.883], [4.772, 0.88, 5.758], [1.593, 4.595, 1.251], [1.557, 4.574, 3.203], [3.179, 3.675, 3.812], [3.179, 3.68, 0.59], [1.587, 4.592, 6.354], [1.622, 4.614, 8.257], [3.177, 3.679, 8.87], [3.148, 3.691, 5.768]]}}, "second_layer": {"material": "Al0.125Ga0.875N", "cell": "one special quasirandom structure of 32 atoms", "unstrained_a_by_Vegards_law_A": 3.172, "mean_strain_in_plane_percent": 0.32, "strain_along_growth_axis_percent": -0.09, "mean_tensile_stress_in_plane_GPa": 1.6, "mean_bond_lengths_A": {"Al–N": 1.899, "Ga–N": 1.949}, "band_gap_eV": {"HSE06": 3.467, "HSE06 with spin–orbit coupling": 3.466}, "HSE06_valleys_above_conduction_edge_eV": {"Γ": [0.0], "U": [2.03, 2.03, 2.03], "K": [2.87], "M": [2.89, 2.9, 2.89]}, "r2SCAN_splitting_of_top_two_valence_bands_by_strain_and_the_cells_low_symmetry_eV": 0.006, "structure_before_relaxing": {"cell_A": [[6.364, 0.0, 0.0], [-3.182, 5.511, 0.0], [0.0, 0.0, 10.291]], "symbols": ["Al", "N", "Ga", "N", "Ga", "N", "Ga", "N", "Ga", "N", "Al", "N", "Ga", "N", "Ga", "N", "Ga", "N", "Ga", "N", "Ga", "N", "Ga", "N", "Ga", "N", "Ga", "N", "Ga", "N", "Ga", "N"], "positions_A": [[0.0, 1.837, 1.286], [0.0, 1.837, 3.216], [1.591, 0.919, 3.859], [1.591, 0.919, 0.643], [0.0, 1.837, 6.432], [0.0, 1.837, 8.361], [1.591, 0.919, 9.004], [1.591, 0.919, 5.788], [-1.591, 4.593, 1.286], [-1.591, 4.593, 3.216], [0.0, 3.674, 3.859], [0.0, 3.674, 0.643], [-1.591, 4.593, 6.432], [-1.591, 4.593, 8.361], [0.0, 3.674, 9.004], [0.0, 3.674, 5.788], [3.182, 1.837, 1.286], [3.182, 1.837, 3.216], [4.773, 0.919, 3.859], [4.773, 0.919, 0.643], [3.182, 1.837, 6.432], [3.182, 1.837, 8.361], [4.773, 0.919, 9.004], [4.773, 0.919, 5.788], [1.591, 4.593, 1.286], [1.591, 4.593, 3.216], [3.182, 3.674, 3.859], [3.182, 3.674, 0.643], [1.591, 4.593, 6.432], [1.591, 4.593, 8.361], [3.182, 3.674, 9.004], [3.182, 3.674, 5.788]]}, "structure_after_relaxing": {"cell_A": [[6.364, 0.0, 0.0], [-3.182, 5.511, 0.0], [0.0, 0.0, 10.3]], "symbols": ["Al", "N", "Ga", "N", "Ga", "N", "Ga", "N", "Ga", "N", "Al", "N", "Ga", "N", "Ga", "N", "Ga", "N", "Ga", "N", "Ga", "N", "Ga", "N", "Ga", "N", "Ga", "N", "Ga", "N", "Ga", "N"], "positions_A": [[0.0, 1.84, 1.289], [-0.0, 1.879, 3.19], [1.584, 0.922, 3.846], [1.553, 0.937, 0.676], [0.0, 1.844, 6.422], [-0.0, 1.839, 8.37], [1.587, 0.919, 9.016], [1.589, 0.919, 5.796], [-1.587, 4.592, 1.289], [-1.556, 4.574, 3.244], [-0.0, 3.668, 3.84], [0.0, 3.633, 0.67], [-1.582, 4.589, 6.421], [-1.586, 4.593, 8.376], [-0.0, 3.671, 9.018], [-0.0, 3.671, 5.739], [3.182, 1.836, 1.28], [3.182, 1.838, 3.225], [4.78, 0.922, 3.846], [4.811, 0.937, 0.676], [3.182, 1.835, 6.431], [3.182, 1.834, 8.385], [4.777, 0.919, 9.016], [4.775, 0.919, 5.796], [1.587, 4.592, 1.289], [1.556, 4.574, 3.244], [3.182, 3.676, 3.855], [3.182, 3.677, 0.654], [1.582, 4.589, 6.421], [1.586, 4.593, 8.376], [3.182, 3.676, 9.005], [3.182, 3.674, 5.805]]}}, "superlattice_before_relaxing": {"cell_A": [[6.364, 0.0, 0.0], [-3.182, 5.511, 0.0], [0.0, 0.0, 30.707]], "symbols": ["Al", "N", "Ga", "N", "Ga", "N", "Al", "N", "Ga", "N", "Al", "N", "Ga", "N", "Ga", "N", "Ga", "N", "Ga", "N", "Ga", "N", "Al", "N", "Ga", "N", "Ga", "N", "Al", "N", "Al", "N", "Al", "N", "Ga", "N", "Ga", "N", "Al", "N", "Ga", "N", "Ga", "N", "Ga", "N", "Ga", "N", "Al", "N", "Ga", "N", "Ga", "N", "Ga", "N", "Ga", "N", "Al", "N", "Ga", "N", "Ga", "N", "Ga", "N", "Ga", "N", "Ga", "N", "Ga", "N", "Ga", "N", "Ga", "N", "Ga", "N", "Ga", "N", "Al", "N", "Ga", "N", "Ga", "N", "Al", "N", "Ga", "N", "Ga", "N", "Ga", "N", "Ga", "N"], "positions_A": [[-0.002, 1.834, 1.246], [-0.004, 1.877, 3.152], [1.586, 0.923, 3.79], [1.552, 0.937, 0.621], [-0.001, 1.841, 6.356], [0.001, 1.798, 8.308], [1.588, 0.919, 8.894], [1.592, 0.921, 5.737], [-1.595, 4.593, 1.25], [-1.559, 4.571, 3.209], [0.002, 3.669, 3.798], [0.002, 3.635, 0.662], [-1.585, 4.591, 6.354], [-1.621, 4.614, 8.312], [0.005, 3.674, 8.888], [0.036, 3.692, 5.708], [3.184, 1.838, 1.224], [3.185, 1.839, 3.176], [4.777, 0.92, 3.801], [4.812, 0.934, 0.611], [3.184, 1.835, 6.376], [3.182, 1.834, 8.344], [4.777, 0.913, 8.883], [4.772, 0.88, 5.758], [1.593, 4.595, 1.251], [1.557, 4.574, 3.203], [3.179, 3.675, 3.812], [3.179, 3.68, 0.59], [1.587, 4.592, 6.354], [1.622, 4.614, 8.257], [3.177, 3.679, 8.87], [3.148, 3.691, 5.768], [-0.002, 1.834, 11.417], [-0.004, 1.877, 13.323], [1.586, 0.923, 13.961], [1.552, 0.937, 10.792], [-1.595, 4.593, 11.421], [-1.559, 4.571, 13.38], [0.002, 3.669, 13.969], [0.002, 3.635, 10.833], [3.184, 1.838, 11.395], [3.185, 1.839, 13.347], [4.777, 0.92, 13.972], [4.812, 0.934, 10.782], [1.593, 4.595, 11.422], [1.557, 4.574, 13.374], [3.179, 3.675, 13.983], [3.179, 3.68, 10.761], [0.0, 1.84, 16.546], [0.0, 1.879, 18.446], [1.584, 0.922, 19.102], [1.553, 0.937, 15.932], [0.0, 1.844, 21.679], [0.0, 1.839, 23.626], [1.587, 0.919, 24.272], [1.589, 0.919, 21.053], [-1.587, 4.592, 16.546], [-1.556, 4.574, 18.501], [0.0, 3.668, 19.096], [0.0, 3.633, 15.926], [-1.582, 4.589, 21.677], [-1.586, 4.593, 23.632], [0.0, 3.671, 24.274], [0.0, 3.671, 20.995], [3.182, 1.836, 16.536], [3.182, 1.838, 18.481], [4.78, 0.922, 19.102], [4.811, 0.937, 15.932], [3.182, 1.835, 21.687], [3.182, 1.834, 23.641], [4.777, 0.919, 24.272], [4.775, 0.919, 21.053], [1.587, 4.592, 16.546], [1.556, 4.574, 18.501], [3.182, 3.676, 19.111], [3.182, 3.677, 15.911], [1.582, 4.589, 21.677], [1.586, 4.593, 23.632], [3.182, 3.676, 24.262], [3.182, 3.674, 21.061], [0.0, 1.84, 26.846], [0.0, 1.879, 28.747], [1.584, 0.922, 29.403], [1.553, 0.937, 26.232], [-1.587, 4.592, 26.846], [-1.556, 4.574, 28.801], [0.0, 3.668, 29.397], [0.0, 3.633, 26.227], [3.182, 1.836, 26.837], [3.182, 1.838, 28.782], [4.78, 0.922, 29.403], [4.811, 0.937, 26.232], [1.587, 4.592, 26.846], [1.556, 4.574, 28.801], [3.182, 3.676, 29.412], [3.182, 3.677, 26.211]]}, "superlattice_after_relaxing": {"cell_A": [[6.364, 0.0, 0.0], [-3.182, 5.511, 0.0], [0.0, 0.0, 30.707]], "symbols": ["Al", "N", "Ga", "N", "Ga", "N", "Al", "N", "Ga", "N", "Al", "N", "Ga", "N", "Ga", "N", "Ga", "N", "Ga", "N", "Ga", "N", "Al", "N", "Ga", "N", "Ga", "N", "Al", "N", "Al", "N", "Al", "N", "Ga", "N", "Ga", "N", "Al", "N", "Ga", "N", "Ga", "N", "Ga", "N", "Ga", "N", "Al", "N", "Ga", "N", "Ga", "N", "Ga", "N", "Ga", "N", "Al", "N", "Ga", "N", "Ga", "N", "Ga", "N", "Ga", "N", "Ga", "N", "Ga", "N", "Ga", "N", "Ga", "N", "Ga", "N", "Ga", "N", "Al", "N", "Ga", "N", "Ga", "N", "Al", "N", "Ga", "N", "Ga", "N", "Ga", "N", "Ga", "N"], "positions_A": [[-0.001, 1.847, 1.253], [-0.003, 1.885, 3.157], [1.584, 0.922, 3.795], [1.551, 0.937, 0.656], [-0.0, 1.841, 6.366], [0.001, 1.799, 8.315], [1.589, 0.921, 8.9], [1.591, 0.921, 5.741], [-1.578, 4.584, 1.252], [-1.552, 4.568, 3.212], [0.003, 3.67, 3.815], [-0.0, 3.626, 0.584], [-1.586, 4.592, 6.364], [-1.621, 4.615, 8.319], [0.007, 3.677, 8.895], [0.037, 3.692, 5.719], [3.184, 1.835, 1.25], [3.184, 1.839, 3.193], [4.779, 0.918, 3.807], [4.813, 0.937, 0.652], [3.184, 1.836, 6.382], [3.183, 1.835, 8.347], [4.777, 0.914, 8.89], [4.774, 0.88, 5.763], [1.579, 4.586, 1.246], [1.551, 4.571, 3.202], [3.178, 3.677, 3.817], [3.183, 3.676, 0.638], [1.588, 4.593, 6.361], [1.624, 4.615, 8.262], [3.177, 3.68, 8.88], [3.148, 3.693, 5.772], [-0.001, 1.835, 11.417], [-0.001, 1.877, 13.315], [1.58, 0.925, 13.979], [1.554, 0.939, 10.793], [-1.593, 4.598, 11.426], [-1.556, 4.576, 13.382], [-0.001, 3.664, 13.968], [0.003, 3.638, 10.838], [3.183, 1.837, 11.405], [3.182, 1.836, 13.356], [4.784, 0.925, 13.982], [4.811, 0.936, 10.786], [1.593, 4.599, 11.433], [1.556, 4.577, 13.386], [3.182, 3.677, 13.981], [3.179, 3.681, 10.769], [-0.0, 1.846, 16.536], [-0.0, 1.883, 18.438], [1.582, 0.921, 19.09], [1.551, 0.938, 15.937], [-0.001, 1.843, 21.671], [-0.001, 1.839, 23.622], [1.586, 0.919, 24.264], [1.588, 0.919, 21.044], [-1.579, 4.586, 16.533], [-1.553, 4.571, 18.492], [-0.001, 3.668, 19.093], [-0.001, 3.626, 15.869], [-1.584, 4.589, 21.669], [-1.587, 4.593, 23.627], [-0.0, 3.671, 24.267], [-0.001, 3.671, 20.991], [3.181, 1.834, 16.536], [3.181, 1.837, 18.48], [4.78, 0.921, 19.089], [4.812, 0.938, 15.939], [3.181, 1.834, 21.677], [3.182, 1.834, 23.635], [4.776, 0.919, 24.265], [4.775, 0.918, 21.044], [1.578, 4.586, 16.533], [1.552, 4.571, 18.492], [3.181, 3.677, 19.1], [3.182, 3.675, 15.924], [1.582, 4.589, 21.669], [1.586, 4.593, 23.627], [3.181, 3.676, 24.255], [3.181, 3.674, 21.054], [-0.0, 1.84, 26.834], [0.0, 1.879, 28.734], [1.579, 0.923, 29.403], [1.553, 0.937, 26.227], [-1.587, 4.593, 26.842], [-1.554, 4.575, 28.801], [-0.0, 3.663, 29.39], [-0.0, 3.633, 26.222], [3.181, 1.834, 26.832], [3.181, 1.834, 28.782], [4.785, 0.924, 29.4], [4.81, 0.937, 26.227], [1.586, 4.593, 26.843], [1.554, 4.575, 28.801], [3.182, 3.677, 29.4], [3.182, 3.677, 26.21]]}, "run_times": ["r²SCAN+rVV10 relaxation of a strained layer in VASP, 2 runs (32 atoms): 1,183 to 1,412 s each on 16 vCPUs (AMD EPYC).", "r²SCAN and HSE06 levels of a strained layer in VASP, 2 runs (32 atoms): 1,514 to 2,691 s each on 16 vCPUs (Intel Xeon).", "r²SCAN levels of a strained layer, without and with spin–orbit coupling, in VASP, 2 runs (32 atoms): 847 to 858 s each on 16 vCPUs (AMD EPYC, Intel Xeon).", "r²SCAN relaxation of the superlattice in VASP, 2 runs (96 atoms): 837 to 1,309 s each on 60 vCPUs (AMD EPYC)."]}